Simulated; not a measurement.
{"step": "CH3CCH* → CH3CC* + H*", "face": "CoSi₂(110)", "about": "Part of a network of reactions for the thermal atomic layer deposition of CoSi2 on itself. The slab was cut from the crystal at rev-vdW-DF2's lattice (a = 5.349 Å), and is 7.6 Å thick, with its lowest 60% of atoms held and Co and Si outermost. In rev-vdW-DF2 its surface energy is 16% above that of the lowest face that was tried, (111), at chemical potentials midway between those of the film's equilibria with its two neighbouring solids. In rev-vdW-DF2's tests of this slab with Cl, CO and an adatom, a finer k-mesh than the energies' moved an energy of adsorption by up to 0.03 eV (1.8%), a wider cell (where the site was the same) by 0.02 eV (1.3%), and more held layers by 0.03 eV (1.8%), where the percentages are of those energies' mean size.", "method": "Plane-wave PAW DFT in our DFT code. rev-vdW-DF2 made the structures and vibrations, from starts that learned potentials proposed, and r²SCAN+rVV10, optB88-vdW and RPBE are single points on those structures. optB88-vdW is close kin to rev-vdW-DF2, so their agreement shows little, and RPBE has no dispersion, so it binds large fragments too weakly. A star marks what is adsorbed. Each fragment is alone in its cell on a clean face, where a film that grows is crowded and rough. Energies are electronic, with no zero-point energy unless they say so. The slab is Co30Si60, with its lowest 54 atoms held, in a cell of 1.21 nm² by 25 Å, with a dipole correction. Its k-mesh is 2×2 shifted for structures and 3×3 shifted for energies, which are extrapolated from a Gaussian smearing of 0.2 eV. Each energy had a search for lower electronic states. rev-vdW-DF2's also tested for a magnet, and the other methods have spin only where it found one. Wavenumbers are with the slab held still, so by the reduced mass the stretch of a bond to one of its atoms is too low, by up to about half where that atom is much the lighter. Reactants and products are each at their lowest found, and apart, from runs that aren't among those timed here. Free molecules and solids were relaxed in rev-vdW-DF2 too, in cells and meshes of their own, and each method has one cutoff for them and the slab. Atoms count as bonded within 1.22 times the sum of their covalent radii plus 0.1 Å, and hollows of different stacking aren't told apart.", "search": "The learned potential PET-MAD began 18 scans and 40 guesses with the bonds half made, and refined the lowest, which it also tried at 24 other places. Another learned potential climbed from 32 copies of the lowest tops. DFT tried 4 of the lowest paths, and a lower one may exist. Moves between sites and conformers are taken to be faster than the step. One calculator jumped between all these structures, which is the likely cause of any warning on its trajectory's energy.", "known_errors": ["Against 15 barriers of small molecules on Ru, Rh, Ir and NiAl, derived from measurements (three are those of functionals that match molecular beams, one of them RPBE), the mean absolute error was 0.41 eV (46% of the mean size) in rev-vdW-DF2, 0.50 (55%) in r²SCAN+rVV10, 0.35 (39%) in optB88-vdW and 0.16 (18%) in RPBE. On average rev-vdW-DF2 put the 7 from the gas 0.56 eV (77%) too low, the 5 splittings on the surface 0.29 eV (31%) too low and the 3 recombinations 0.28 eV (22%) too high. In rev-vdW-DF2, 29 differences between them of over 0.2 eV (0.87 on average) were 58% off, and 86% had the right sign. So rev-vdW-DF2 missed our pass mark (0.2 eV and 25%, with differences under 50% off and 85% right in sign). RPBE met it. Trends between faces are barely tested. No measured case had a halogen, a precursor or a large ligand, or was on Mo or a silicide.", "A random 162 steps were searched again on PET-MAD alone, about three times as hard and from another seed. In rev-vdW-DF2 its top was over 0.1 eV lower (about 14% of a typical barrier) in 24, and that much higher in 11. Only 10 of the lower ones were converged saddles that lead to the products, and those were at most 0.5 eV lower.", "As a test of the program alone, VASP made r²SCAN+rVV10 single points on the same structures for 1099 steps of smaller fragments without spin. Its barriers differed from our DFT code's by a mean 0.004 eV (0.6% of their mean size), and by at most 0.03."], "outcome": "The top is a saddle that was converged on DFT's forces, with a negative curvature along its mode. DFT relaxations from its two sides gave the structures before and after it. Those could stop at 0.05 eV/Å, so either may be a shelf and no true minimum.", "top_above_the_reactants_eV": {"rev-vdW-DF2": 1.73, "r²SCAN+rVV10": 1.82, "optB88-vdW": 1.83, "RPBE": 1.79, "range": "0.10 eV, 6% of their mean size (0.10 eV without RPBE)"}, "top_above_the_free_molecule_eV": {"rev-vdW-DF2": -0.79, "r²SCAN+rVV10": -1.05, "optB88-vdW": -0.61, "RPBE": 0.09, "range": "1.14 eV, 180% of their mean size (0.44 eV without RPBE)", "signs": "differ, but only by RPBE's"}, "reaction_energy_eV": {"rev-vdW-DF2": 0.93, "r²SCAN+rVV10": 0.89, "optB88-vdW": 0.94, "RPBE": 0.95, "range": "0.06 eV, 6% of their mean size (0.05 eV without RPBE)", "signs": "agree"}, "rates": {"about": "By transition-state theory, at kT/h over the highest in free energy of the top and the two sides, with no tunnelling, diffusion or count of equivalent paths. Where two fragments meet, a constant is per site, and is to be multiplied by both coverages. The adsorbate's atoms vibrate harmonically on a rigid slab, with imaginary modes and those under 50 cm⁻¹ raised to that, which understates the entropy of what is loosely bound.", "°C": [200, 300, 400], "forward": {"rev-vdW-DF2_zero_point_change_to_the_top_eV": -0.21, "rev-vdW-DF2_prefactor_over_the_top_at_300_°C_per_s": "1.7e+13", "log10_rate_constant_per_s": {"rev-vdW-DF2": [-3.1, -0.2, 1.9], "r²SCAN+rVV10": [-4.1, -1.0, 1.2], "optB88-vdW": [-4.2, -1.1, 1.1], "RPBE": [-3.7, -0.7, 1.5], "range": [1.1, 0.9, 0.8], "range_without_RPBE": [1.1, 0.9, 0.8]}}, "backward": {"rev-vdW-DF2_zero_point_change_to_the_top_eV": -0.08, "rev-vdW-DF2_prefactor_over_the_top_at_300_°C_per_s": "4.8e+12", "log10_rate_constant_per_s": {"rev-vdW-DF2": [4.9, 6.3, 7.3], "r²SCAN+rVV10": [3.5, 5.2, 6.3], "optB88-vdW": [3.9, 5.5, 6.6], "RPBE": [4.5, 6.0, 7.0], "range": [1.4, 1.1, 1.0], "range_without_RPBE": [1.4, 1.1, 1.0]}}, "from_the_gas": {"about": "Of an ideal gas that is trapped at every collision, and then either leaves or takes this step, on 15 sites a nm².", "collisions_per_site_and_s_at_10_Pa": [13000.0, 12000.0, 11000.0], "log10_chance_per_collision": {"rev-vdW-DF2": [0.0, 0.0, 0.0], "r²SCAN+rVV10": [0.0, 0.0, 0.0], "optB88-vdW": [0.0, 0.0, 0.0], "RPBE": [-4.4, -4.3, -4.2], "range": [4.4, 4.3, 4.2], "range_without_RPBE": [0.0, 0.0, 0.0]}}}, "in_rev-vdW-DF2": {"apart": {"CH3CCH*": "C to 1 Co and 1 Si (×2)", "CH3CC*": "C to 1 Co and 1 Si (×2)", "H*": "H to 1 Co and 1 Si"}, "along_the_path": {"before": {"eV_against_the_top_on_the_structures_mesh": -0.82, "parting_C1–H2_Å": 1.11, "bonded": "C to 1 Co and 1 Si (×2)"}, "top": {"eV_against_the_top_on_the_structures_mesh": 0.0, "parting_C1–H2_Å": 1.59, "bonded": "C to 1 Co and 1 Si (×2)"}, "after": {"eV_against_the_top_on_the_structures_mesh": -0.78, "parting_C1–H2_Å": 2.8, "bonded": "C to 1 Co and 1 Si (×2); H to 1 Co and 1 Si"}}, "at_the_top": {"bonds_to_the_slab_Å": {"C1–Si(s)": [1.85], "C1–Co(s)": [2.01], "C3–Si(s)": [1.95], "C3–Co(s)": [2.06]}, "own_bonds_Å": {"C1–C3": 1.37, "C3–C4": 1.5, "C4–H5": 1.1, "C4–H6": 1.1, "C4–H7": 1.1}, "bader_charge_e": -1.52, "bader_charges_e": {"C1": -0.92, "H2": -0.07, "C3": -0.64, "C4": 0.05, "H5": 0.03, "H6": 0.02, "H7": 0.02}, "work_function_eV": {"clean": 5.09, "with_it": 4.71}, "d_band_centre_of_the_bonded_atoms_when_clean_eV": -1.17, "largest_move_of_a_slab_atom_Å": 0.34, "wavenumbers_cm-1": "1269i 109 159 170 283 353 391 453 573 724 916 959 986 1033 1339 1401 1420 1426 2925 2987 3013", "structure_Å": "C1 0.00 0.00 1.04; H2 -1.39 -0.68 0.67; C3 0.86 -0.94 1.56; C4 1.37 -1.10 2.97; H5 0.60 -1.61 3.58; H6 2.28 -1.72 2.99; H7 1.58 -0.12 3.42; Co(s) 1.71 0.09 -0.01; Si(s) -0.18 1.60 0.11; Si(s) 1.19 -2.29 0.20"}}, "notes": ["No barrier was sought between the gas and its adsorbed state."], "run_times": ["a search for a fragment's poses with the learned potential PET-MAD (97 atoms): 674 s on 16 vCPUs (Intel Xeon).", "a search for a step's saddles with the learned potential PET-MAD (97 atoms): 1,263 s on 16 vCPUs (Intel Xeon).", "rev-vdW-DF2 search for a saddle and its ends in our DFT code, with the learned potential PET-MAD choosing the steps, 2 runs (97 atoms): 513 to 631 s each on 16 vCPUs (AMD EPYC).", "rev-vdW-DF2 relaxation of a slab in our DFT code (90 atoms): 25 s on 16 vCPUs (AMD EPYC).", "rev-vdW-DF2 single point on a slab in our DFT code, with a search for lower electronic states, 3 runs (90 to 97 atoms): 59 to 470 s each on 16 vCPUs (AMD EPYC, Intel Xeon).", "r²SCAN+rVV10 single point on a slab in our DFT code, with a search for lower electronic states, 2 runs (90 to 97 atoms): 132 to 160 s each on 16 vCPUs (AMD EPYC).", "optB88-vdW single point on a slab in our DFT code, with a search for lower electronic states, 2 runs (90 to 97 atoms): 154 to 157 s each on 16 vCPUs (Intel Xeon).", "RPBE single point on a slab in our DFT code, with a search for lower electronic states, 2 runs (90 to 97 atoms): 38 to 55 s each on 16 vCPUs (AMD EPYC).", "searches for saddles and their ends with a learned potential, and not DFT (97 atoms): 27 s on one shared H100.", "rev-vdW-DF2 force constants of an adsorbate by finite differences in our DFT code, 2 runs (97 atoms): 344 to 671 s each on 16 vCPUs (Intel Xeon)."]}